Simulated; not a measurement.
{"formula": "MgHgSe2", "space_group": "Pmn2_1", "property": "Seebeck coefficient against doping and temperature", "of": {"carriers": "electrons"}, "method": {"name": "Boltzmann equation at a constant relaxation time, on r²SCAN's bands with spin–orbit coupling and without rVV10", "program": "The DFT code and BoltzTraP2 26.3.1", "known_error": "In our tests on 18 doped crystals with gaps under 1 eV in r²SCAN, it missed 76 measured coefficients by 24 μV/K in the median, and nine in ten by under 100. Our checks add no k-points between the lines that a note describes, so a value can occasionally be off by several times what they show, above all where many bands cross near an edge, as in a supercell."}, "notes": ["Each mass is that of one parabolic band with as many electrons and the same conductivity or Seebeck coefficient. Those are of the electrons alone, and count the undoped crystal's own among them.", "The values without an axis are for grains of all orientations side by side.", "While one sign of carrier conducts, the coefficient depends on how the relaxation time changes with energy, and not on its length. The second set of values has scattering in proportion to the density of states, which in doped crystals missed measurements by more, nearly always falling short, and sometimes had the wrong sign.", "The highest power factor is sought among the dopings of 10¹⁷ to 10²¹ per cm³ that give the coefficient the carriers' own sign, and leave the Fermi level within 0.5 eV of the gap.", "Doping only moves the Fermi level in the static crystal's bands, which is crude at 10²¹ per cm³. Phonon drag and polarons are left out, and whether the crystal can be so doped or so heated isn't calculated.", "The remaining notes are on the crystal's structure and ground state.", "Without spin–orbit coupling, a narrow gap in r²SCAN+rVV10 of a compound of Sb, Te, Hg or Tl can be too wide as well as too narrow."], "caution": "Some of these results are doubtful; see the notes after them.", "structure": {"cell": {"a": 4.28, "b": 8.49, "c": 6.04}, "sites": [["Mg", "2a", 0, 0.1226, 0], ["Hg", "2a", 0, 0.6329, 0.0058], ["Se", "2a", 0, 0.3696, 0.2439], ["Se", "2a", 0, 0.8865, 0.266]], "relaxed_in": "r²SCAN+rVV10", "starting_structure": "a calculated one from the Alexandria database"}, "values": {"net_doping_per_cm3": [1e+18, 1e+19, 1e+20, 1e+21], "seebeck_coefficient_microvolt_per_K": {"300 K": [-235, -84, -25, null], "600 K": [-327, -151, -49, null], "900 K": [-380, -201, -74, null]}, "seebeck_coefficient_with_scattering_by_density_of_states_microvolt_per_K": {"300 K": [-185, -46, -3, null], "600 K": [-268, -95, -7, null], "900 K": [-318, -136, -15, null]}, "seebeck_coefficient_by_axis_microvolt_per_K": {"a": {"300 K": [-234, -84, -25, null], "600 K": [-327, -150, -51, null], "900 K": [-375, -201, -77, null]}, "b": {"300 K": [-235, -84, -25, null], "600 K": [-328, -151, -49, null], "900 K": [-385, -201, -73, null]}, "c": {"300 K": [-235, -84, -24, null], "600 K": [-327, -150, -48, null], "900 K": [-381, -200, -71, null]}}, "conductivity_over_relaxation_time_1e18_per_ohm_m_s": {"300 K": [0.2, 1.8, 11, null], "600 K": [0.18, 1.7, 11, null], "900 K": [0.16, 1.5, 11, null]}, "conductivity_over_relaxation_time_by_axis_1e18_per_ohm_m_s": {"a": {"300 K": [0.24, 2.1, 13, null], "600 K": [0.21, 1.9, 13, null], "900 K": [0.19, 1.8, 13, null]}, "b": {"300 K": [0.19, 1.7, 11, null], "600 K": [0.17, 1.6, 11, null], "900 K": [0.16, 1.4, 10, null]}, "c": {"300 K": [0.18, 1.6, 9.8, null], "600 K": [0.16, 1.5, 9.6, null], "900 K": [0.14, 1.3, 9.2, null]}}, "undoped_seebeck_coefficient_microvolt_per_K": {"600 K": -448, "900 K": -313}, "undoped_seebeck_coefficient_with_scattering_by_density_of_states_microvolt_per_K": {"600 K": -720, "900 K": -477}, "undoped_seebeck_coefficient_by_axis_microvolt_per_K": {"a": {"600 K": -194, "900 K": -151}, "b": {"600 K": -777, "900 K": -521}, "c": {"600 K": -574, "900 K": -381}}, "undoped_conductivity_over_relaxation_time_1e18_per_ohm_m_s": {"600 K": 0.00096, "900 K": 0.027}, "undoped_conductivity_over_relaxation_time_by_axis_1e18_per_ohm_m_s": {"a": {"600 K": 0.0014, "900 K": 0.038}, "b": {"600 K": 0.00074, "900 K": 0.022}, "c": {"600 K": 0.00077, "900 K": 0.023}}, "undoped_carriers_of_each_sign_per_cm3": {"600 K": 4300000000000000.0, "900 K": 1.4e+17}, "fermi_level_above_the_conduction_band_bottom_eV": {"300 K": [0.0, 0.12, 0.43, null], "600 K": [-0.06, 0.09, 0.42, null], "900 K": [-0.15, 0.05, 0.4, null]}, "conductivity_mass_in_electron_masses": {"300 K": [0.14, 0.16, 0.25, null], "600 K": [0.16, 0.17, 0.25, null], "900 K": [0.17, 0.19, 0.26, null]}, "seebeck_mass_in_electron_masses": {"300 K": [0.13, 0.14, 0.18, null], "600 K": [0.14, 0.14, 0.18, null], "900 K": [0.14, 0.15, 0.18, null]}, "highest_power_factor_over_relaxation_time_1e10_W_per_m_K2_s": {"300 K": 1.4, "600 K": 3.8, "900 K": 6.8}, "doping_at_that_power_factor_per_cm3": {"300 K": 4e+18, "600 K": 1e+19, "900 K": 3e+19}, "seebeck_coefficient_at_that_power_factor_microvolt_per_K": {"300 K": -132, "600 K": -136, "900 K": -135}, "gap_of_these_bands_eV": 0.88}, "ground_state": {"method": "r²SCAN+rVV10", "program": "dft", "energy_above_hull_meV_per_atom": 35, "magnetic_order": "none"}, "notes_on_the_results": {"notes": ["The bands have a gap of 0.88 eV, against a gap of 0.90 eV without spin–orbit coupling.", "Within 0.3 eV of their bottom, the conduction bands have minima at Γ (one valley).", "The sums count the calculated bands' states within 1.2 eV of the band edges, with BoltzTraP2's limit on the Fermi function's argument (fd._FD_XMAX) set to 60. For the second set, our script finds the mean squared velocity at each energy in bins of 0.005 meV, on up to eight randomly shifted k-meshes.", "BoltzTraP2 interpolated the bands from 514 k-points that symmetry leaves distinct, and misses further points near the edges by about 1 meV. The crystal's lattice planes lie up to 8.5 Å apart, so each k-point near a band edge was put on a line of 12 across the zone, at right angles to those planes. As a check, the sums were repeated with lines of half as many, and with a Fourier series that is smoother from one line to the next, each time with other random shifts. That changes the given tables of Seebeck coefficients and conductivities by 1% or less, with a coefficient's size taken as at least 86 μV/K and at most 500.", "The undoped values hang on the gap, and the coefficient above all on the assumption that electrons and holes have the same relaxation time. At 600 K they hold only for a perfect crystal, since a real one's defects can outnumber so few carriers. At 300 K so few carriers cross the gap that they aren't given.", "A null Seebeck coefficient at one doping is where the Fermi level would lie over 0.5 eV beyond the gap, which wasn't calculated."]}, "run_times": {"this_property": ["r²SCAN single point, 2 runs (8 atoms): 9 s (54 k-points) and 10 s (180 k-points) on 4 vCPUs.", "r²SCAN single point with band energies, 2 runs (8 atoms, 108 k-points): 26 s (bands at 130 k-points) and 27 s (bands at 15 k-points) on 4 vCPUs (Intel Xeon).", "r²SCAN+SOC single point with band energies, 3 runs (8 atoms, 90 k-points): from 78 s (bands at 98 k-points) to 86 s (bands at 42 k-points) on 4 vCPUs, summing to 4.1 min.", "r²SCAN+SOC single point with band energies (8 atoms, 90 k-points, bands at 98 k-points): 4 s on one H100 GPU.", "r²SCAN+SOC single point with band energies (8 atoms, 90 k-points, bands at 236 k-points): 65 s on 16 vCPUs (Intel Xeon).", "BoltzTraP2, band interpolation and Boltzmann transport, 3 runs (8 atoms, 10 bands): from 11 s to 25 s (both of those: 514 irreducible k-points) on 4 vCPUs (AMD EPYC), summing to 58 s.", "BoltzTraP2, band interpolation and search for valleys (8 atoms, 10 bands, 284 irreducible k-points): 11 s on 4 vCPUs (Intel Xeon).", "Together these used 43 vCPU-minutes and 4 s of an H100."]}}